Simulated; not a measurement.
{"formula": "La3Pd3Cu", "space_group": "C2/m", "property": "Bader charges", "method": {"name": "r²SCAN, with Bader's analysis of the density", "program": "our DFT code", "known_error": "In our tests on over 100 crystals, our DFT code's and VASP's mean charges of an element differed by 0.01 e in the median, and by about 0.3 e at most, in perchlorates, where our DFT code's match a calculation with all the electrons."}, "notes": ["Sites are numbered by element in the order of the structure's list, and are given only where an element's atoms differ by 0.05 e or more.", "A Bader charge is not an oxidation state: in a salt it's usually smaller, and in an alloy it also counts how the atoms share the space.", "Our own script averages the atoms' charges, and gives any maximum of the density on a bond between two like atoms of a non-metal or metalloid to those atoms.", "Electrons between the atoms, as in an electride, count as an atom's unless the density has a maximum there."], "structure": {"cell": {"a": 11.12, "b": 4.148, "c": 15.575, "beta": 110.83}, "sites": [["La", "4i", 0.0645, 0, 0.4005], ["La", "4i", 0.0971, 0, 0.9216], ["La", "4i", 0.2486, 0, 0.2296], ["Pd", "4i", 0.3747, 0, 0.4436], ["Pd", "4i", 0.3739, 0, 0.9237], ["Pd", "4i", 0.4697, 0, 0.7668], ["Cu", "4i", 0.2505, 0, 0.6244]], "relaxed_in": "r²SCAN", "starting_structure": "a calculated one from the Alexandria database"}, "values": {"mean_charges_e": {"La": 1.42, "Pd": -1.26, "Cu": -0.48}, "charges_of_unlike_sites_e": {"La1": 1.5, "La2": 1.37, "La3": 1.4, "Pd1": -1.04, "Pd2": -1.38, "Pd3": -1.37}, "mean_basin_volumes_Å3": {"La": 23.3, "Pd": 26.7, "Cu": 17.9}}, "ground_state": {"method": "r²SCAN", "program": "our DFT code", "energy_above_hull_meV_per_atom": 33, "magnetic_order": "none"}, "run_times": {"this_property": ["Our DFT code, r²SCAN single point with Bader charges (14 atoms, 288 k-points): 20 s on 16 vCPUs (AMD EPYC)."]}}